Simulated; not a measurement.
{"property": "formation energy and charge levels of a defect in a 2D semiconductor or insulator", "host": "monolayer PtSe₂ (1T)", "formula": "PtSe2", "defect": "Sc on a site of Pt", "symbol": "Sc_Pt", "series": ["Atoms on a site of Pt, in monolayer PtSe₂, with what is put in changing", "Monolayers with Sc on the site of a cation, with the host changing"], "method": "Plane-wave PAW DFT in our DFT code, on a free-standing monolayer that repeats only in its plane, with no symmetry and no vibrations. r²SCAN+rVV10 made 53 rough relaxations in a cell of 36 sites at one k-point, from different sites, remade bonds, random moves and net spins, and from the lowest neutral shapes among 120 relaxations in a learned potential. The search had no starts from the learned potential PET-MAD. In 3,051 other cases its starts gave a neutral form over 0.1 eV (4% of a typical gap) below the other first starts' in 1.0%, and such a form of another defect in 2.4%. That test covered only neutral states. r²SCAN+rVV10 relaxed the lowest few at each charge in the main cell of 75 sites at Γ, and HSE06, which has no dispersion here, relaxed the lowest few of those, and each charge's shape at the next. r²SCAN+rVV10 also tried HSE06's lowest. rev-vdW-DF2 relaxed only r²SCAN+rVV10's lowest, or failing that HSE06's. Each of these three functionals has its own lattice, which is held. Forces were brought under 0.025 eV/Å. The charges from −2 to +2 were tried. The screened hybrid is a single point on HSE06's structure. It is r²SCAN with a share of exact exchange that follows the sheet's calculated screening, from 6% at short range to 100% at long range. Spin–orbit coupling is only in the values that name it, which are single points with any moment along the normal. Each listed charge's lowest state in the main cell was tested by our DFT code's search for lower electronic states. A charged cell is corrected to a lone defect by our own form of the dielectric-slab correction (after Komsa and others, Phys. Rev. X 4, 031044), with r²SCAN+rVV10's static polarisabilities and the far atoms' potentials.", "lab_check_and_known_error": "This kind missed its lab check for levels, sites and ionisation energies, and passed it for the type of doping. The levels were measured by tunnelling in Mo and W dichalcogenides on substrates, while these sheets are free, and are themselves uncertain by 0.1 to 0.35 eV. With spin–orbit shifts added, HSE06's one-electron levels missed 21 measured depths by 0.30 eV on average (14% of the gap, against a mark of 10%), mostly by being shallower, and ordered 87% of clearly different pairs rightly. Its charge transition levels missed 12 by 0.29 eV (15%), the screened hybrid's by 0.27 (14%), and both ordered only 55% rightly. HSE06 had the measured type of doping in 24 of 26 cases, and the site, shape or spin in 10 of 14, some of them measured on thicker crystals, and two hosts' ionisation energies missed by 3% on average. Before doubtful measurements were set aside those were 25 of 29, 10 of 15 and, for three hosts, 6%. No formation energy was checked against a measurement. In r²SCAN+rVV10, and mostly in Mo and W dichalcogenides, a cell about twice as large moved formation energies and levels by 0.02 eV on average (under 1% of the mean energy or gap), though a shallow carrier's can move by 0.2. In that functional VASP repeated 49 formation energies to 0.02 eV on average (0.7% of their mean size), and 99 levels to under 0.01 eV (0.3% of the gap). In 59 cases from across this kind, a search with three times the starts found an HSE06 state that was over 0.1 eV lower (4% of a typical gap) at 10 of 195 charges, by up to 0.85 eV, though at none in a Mo or W dichalcogenide.", "definitions": "A defect counts as named while its guests stay near their sites and no other atom leaves its own by most of a bond. Other defects of the same atoms, such as swaps, weren't searched in full. Charge transition levels are thermodynamic, between the lowest shapes and spins found at each charge, and include the weakly screened energy of charging a sheet in vacuum. Of the band gaps, only the screened hybrid's and G₀W₀'s have that energy too, so a level just beyond another method's edge (a negative depth) can be inside a free sheet's gap. The screened hybrid's depths can be a few tenths of an eV too large, as its gap is mostly wider than G₀W₀'s and lacks spin–orbit coupling. A substrate or a dielectric would narrow the gap, and make donors and acceptors shallower. A carrier spreads over the cell if its mean weight on the outer half of the atoms is over 60% of that on all. A charge that is only such a carrier isn't counted, and a method that doesn't hold a charge has no value for its levels. A defect that is positive at mid-gap acts as a donor, and one that is negative as an acceptor, while a neutral one may still be a deep trap. There two charges are given where a level lies within 0.1 eV, and a neutral defect's spread carrier counts as given up. The screening length is 2π times the in-plane polarisability. One-electron levels are Kohn–Sham eigenvalues above that method's valence band, aligned by the far atoms with no charge correction. They're among the ten bands on either side of the last filled one, less those that spread over the cell. Without spin or spin–orbit coupling each holds two electrons. HSE06's solid reservoirs have r²SCAN+rVV10's cells, which are scaled to its own minimum unless they hold layers, chains or molecules. In a limit that is rich in one of the host's elements, the monolayer sets the other's, and no further compound is considered. A method in which the monolayer is unstable against its elements has no such limits. Heights count from the bent sheet, and nearest atoms are in Å from the defect's middle, with z along the normal. Moments are Hirshfeld's. A small v is a vacancy.", "notes": ["HSE06 suits metals poorly, so its formation energies that rest on metallic Pt are less sure, though the levels don't rest on that. In HSE06, r²SCAN+rVV10 and rev-vdW-DF2 that metal has a cohesion of about 4.9, 6.1 and 5.9 eV an atom.", "Sc_Pt(+1) ended with other moments in r²SCAN+rVV10 with spin–orbit coupling than it started with.", "In HSE06 the level to the charge +2 lies well inside the valence band, and isn't listed.", "At the charge -2, r²SCAN+rVV10 didn't hold a further electron at the defect."], "host_values": {"lattice_constants_Å": {"HSE06": [3.692], "r²SCAN+rVV10": [3.684], "rev-vdW-DF2": [3.719]}, "bonds_in_HSE06_Å": {"Pt–Se": [2.5]}, "band_gap_eV": {"HSE06": 1.98, "screened hybrid": 2.47, "r²SCAN+rVV10": 1.57, "rev-vdW-DF2": 1.3, "r²SCAN+rVV10 with spin–orbit coupling": 1.4, "G₀W₀ from r²SCAN, on HSE06's structure": 2.35}, "valence_band_from_the_vacuum_eV": {"HSE06": -6.13, "screened hybrid": -6.44, "r²SCAN+rVV10": -5.95, "rev-vdW-DF2": -5.86, "r²SCAN+rVV10 with spin–orbit coupling": -5.75}, "static_screening_length_in_r²SCAN+rVV10_Å": 45.9, "formation_energy_eV_per_formula_unit": {"HSE06": -1.55, "r²SCAN+rVV10": -1.06, "rev-vdW-DF2": -0.88}}, "formation_energy_when_neutral_eV": {"from hcp Sc and fcc Pt": {"HSE06": -2.19, "r²SCAN+rVV10": -2.65, "rev-vdW-DF2": -2.39}, "on the two limits": "They are lower bounds, since a guest's own compounds with the host's elements may form first, which can raise them by several eV.", "Pt-rich, with Sc from hcp Sc": {"HSE06": -2.19, "r²SCAN+rVV10": -2.65, "rev-vdW-DF2": -2.39}, "Se-rich, with Sc from hcp Sc": {"HSE06": -3.74, "r²SCAN+rVV10": -3.72, "rev-vdW-DF2": -3.27}}, "charge_with_the_Fermi_level_at_mid_gap": {"HSE06": "-1", "screened hybrid": "-1", "r²SCAN+rVV10": "0 or -1", "rev-vdW-DF2": "0 or -1"}, "charges_stable_within_the_gap": {"HSE06": [0, -1], "screened hybrid": [1, 0, -1]}, "charge_transition_levels": [{"transition": "(+1/0)", "from_the_vacuum_eV": {"HSE06": -6.17, "screened hybrid": -6.12, "r²SCAN+rVV10": -6.02, "rev-vdW-DF2": -5.95, "r²SCAN+rVV10 with spin–orbit coupling": -5.93}, "above_the_valence_band_eV": {"HSE06": -0.04, "screened hybrid": 0.32, "r²SCAN+rVV10": -0.07, "rev-vdW-DF2": -0.09, "r²SCAN+rVV10 with spin–orbit coupling": -0.18}, "below_the_conduction_band_eV": {"HSE06": 2.02, "screened hybrid": 2.15, "r²SCAN+rVV10": 1.64, "rev-vdW-DF2": 1.39, "r²SCAN+rVV10 with spin–orbit coupling": 1.57}}, {"transition": "(0/-1)", "from_the_vacuum_eV": {"HSE06": -5.39, "screened hybrid": -5.31, "r²SCAN+rVV10": -5.2, "rev-vdW-DF2": -5.13, "r²SCAN+rVV10 with spin–orbit coupling": -5.11}, "above_the_valence_band_eV": {"HSE06": 0.74, "screened hybrid": 1.13, "r²SCAN+rVV10": 0.75, "rev-vdW-DF2": 0.73, "r²SCAN+rVV10 with spin–orbit coupling": 0.64}, "below_the_conduction_band_eV": {"HSE06": 1.24, "screened hybrid": 1.34, "r²SCAN+rVV10": 0.82, "rev-vdW-DF2": 0.57, "r²SCAN+rVV10 with spin–orbit coupling": 0.76}}], "agreement_of_the_methods": "HSE06, r²SCAN+rVV10 and rev-vdW-DF2 agree on the sign of the formation energy from the elements, and span 0.46 eV, or 17% of the largest. HSE06, screened hybrid, r²SCAN+rVV10 and rev-vdW-DF2 agree on its charge at mid-gap, though a level lies close to there. From the vacuum, the 4 functionals' (+1/0) levels span 0.22 eV, or 11% of HSE06's gap. From the vacuum, the 4 functionals' (0/-1) levels span 0.26 eV, or 13% of HSE06's gap.", "states": [{"charge": 1, "method": "HSE06", "net_spin_μB": 2, "structure": "One Sc lies on a site of Pt, with 6 Se at 2.71 Å and 6 Pt at 3.66 Å.", "largest_moments_μB": ["Se 0.18", "Se 0.18", "Se 0.18", "Se 0.18", "Se 0.18", "Se 0.18"], "Bader_charges_e": ["Sc +1.80"], "one_electron_levels_in_the_gap_eV": {"HSE06": ["0.41 (×2): down, empty, 82% on Se, 15% on Pt"], "r²SCAN+rVV10 with spin–orbit coupling": ["0.13 (×2): empty"]}, "charge_correction_eV": 0.68, "nearest_atoms": ["Sc 0.00 0.00 0.00", "Se -1.98 -1.14 1.47", "Se 0.00 -2.28 -1.47", "Se -1.97 1.14 -1.47", "Se 0.00 2.28 1.47", "Se 1.98 1.14 -1.47", "Se 1.98 -1.14 1.47", "Pt -1.83 3.17 0.00", "Pt -3.66 0.00 0.00", "Pt 3.66 0.00 0.00", "Pt 1.83 3.17 0.00", "Pt -1.83 -3.17 0.00", "Pt 1.83 -3.17 0.00"], "next_states_found": [{"higher_by_eV": {"HSE06": 0.05}, "net_spin_μB": 0, "structure": "One Sc lies on a site of Pt, with 6 Se at 2.71 Å and 5 Pt at 3.66 Å."}]}, {"charge": 0, "method": "HSE06", "net_spin_μB": 1, "structure": "One Sc lies on a site of Pt, with 6 Se at 2.70 (×4) and 2.72 (×2) Å and 2 Pt at 3.65 Å.", "largest_moments_μB": ["Se 0.15", "Se 0.15", "Se 0.09", "Se 0.09"], "Bader_charges_e": ["Sc +1.82"], "one_electron_levels_in_the_gap_eV": {"HSE06": ["0.10: up, filled, 87% on Se, 12% on Pt", "0.14: up, filled, 86% on Se, 12% on Pt", "0.19: down, filled, 85% on Se, 13% on Pt", "0.52: down, empty, 82% on Se, 15% on Pt"], "r²SCAN+rVV10 with spin–orbit coupling": ["0.08: filled", "0.17: filled", "0.28: empty"]}, "nearest_atoms": ["Sc 0.00 0.00 0.00", "Se 0.02 2.29 1.43", "Se -0.01 -2.27 -1.44", "Se 1.96 1.18 -1.45", "Se -1.96 -1.16 1.45", "Se 1.97 -1.15 1.47", "Se -1.97 1.16 -1.48", "Pt -3.64 0.00 -0.02", "Pt 3.65 0.02 0.02", "Pt 1.83 -3.18 0.03", "Pt -1.82 3.20 -0.03", "Pt -1.85 -3.21 0.01", "Pt 1.86 3.23 -0.01"]}, {"charge": -1, "method": "HSE06", "net_spin_μB": 0, "structure": "One Sc lies on a site of Pt, with 6 Se at 2.70 Å.", "Bader_charges_e": ["Sc +1.85"], "one_electron_levels_in_the_gap_eV": {"HSE06": ["0.30 (×2): filled, 84% on Se, 14% on Pt"], "r²SCAN+rVV10 with spin–orbit coupling": ["0.19 (×2): filled", "0.36 (×2): filled"]}, "charge_correction_eV": 0.78, "nearest_atoms": ["Sc 0.00 0.00 0.00", "Se 0.00 2.29 1.43", "Se 0.00 -2.28 -1.43", "Se -1.98 1.15 -1.43", "Se 1.98 1.15 -1.43", "Se 1.98 -1.14 1.44", "Se -1.98 -1.14 1.43", "Pt 1.85 -3.20 0.00", "Pt -1.85 -3.20 0.00", "Pt 3.70 0.01 0.00", "Pt -3.70 0.01 0.00", "Pt -1.85 3.21 0.00", "Pt 1.85 3.21 0.00"]}], "run_times": ["r²SCAN+rVV10 single point in our DFT code (36 atoms): 16 s on 4 vCPUs (AMD EPYC).", "r²SCAN+rVV10 rough relaxations of the search, up to eight in turn, in our DFT code, 13 runs (36 atoms): 50 to 1,219 s each on 4 vCPUs (AMD EPYC 9755).", "relaxations with a learned potential, and not DFT (36 atoms): 6 s on one shared H100.", "r²SCAN+rVV10 single point in our DFT code, 6 runs (75 atoms): 33 to 142 s each on 16 vCPUs (AMD EPYC, AMD EPYC 9755, Intel Xeon 6975P-C).", "r²SCAN+rVV10 relaxation in our DFT code, 6 runs (75 atoms): 98 to 260 s each on 16 vCPUs (AMD EPYC 9755, Intel Xeon 6975P-C).", "HSE06 single point in our DFT code (75 atoms): 15 s on one H200.", "HSE06 relaxation in our DFT code, 7 runs (75 atoms): 14 to 22 s each on one H100.", "HSE06 search for a lower electronic state in our DFT code, 4 runs (75 atoms): 23 to 42 s each on one H100.", "r²SCAN+rVV10 search for a lower electronic state in our DFT code, 5 runs (75 atoms): 280 to 1,031 s each on 16 vCPUs (AMD EPYC 9755, Intel Xeon Platinum 8488C).", "screened hybrid single point in our DFT code (75 atoms): 23 s on one H200.", "screened hybrid single point with a search for a lower electronic state in our DFT code, 4 runs (75 atoms): 38 to 95 s each on one H100.", "rev-vdW-DF2 single point in our DFT code (75 atoms): 21 s on 16 vCPUs (AMD EPYC).", "rev-vdW-DF2 relaxation with a search for a lower electronic state in our DFT code, 4 runs (75 atoms): 65 to 222 s each on 16 vCPUs (AMD EPYC 9755, Intel Xeon 6975P-C).", "r²SCAN+rVV10 spin–orbit single point in our DFT code (75 atoms): 12 s on one H100.", "r²SCAN+rVV10 spin–orbit single point with a search for a lower electronic state in our DFT code, 4 runs (75 atoms): 23 to 48 s each on one H100."]}